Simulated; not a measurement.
{"formula": "Sr2B5O9(OH)·H2O", "space_group": "P1", "property": "orbital make-up of the electronic states", "method": {"name": "r²SCAN, with Löwdin's projections of the states", "program": "our DFT code", "known_error": "In our tests on 61 crystals, our DFT code and VASP agreed within 0.05 eV on a centre and 1 point on a share nine times in ten, but another choice of orbitals often changes a share by 10 to 60% of itself, and typically moves a centre by 0.1 eV, or by 0.3 for an early metal's d and 0.7 for a metal's p."}, "notes": ["Our DFT code projects the states on free atoms' orbitals, made orthogonal by Löwdin's method, and our own script averages over energy, so counts and shares are approximate.", "A shell's centre is the mean energy of the middle 80% of its filled states, over all its element's atoms, and its marks are the means around their 10% and 90% points. Its count includes its share of the bonds, so a formally empty shell has one too.", "What a shell has below the lowest energy that is counted, as in the 2s bands of N, O and F, is left out, so its count can be short.", "Energies are from the valence-band top, and states are counted down to −12 eV. A shell may have gaps between its marks, so its centre is a mean and needn't be a level. Weight in a distant band can pull a mark far out, and the centre too.", "The shares of the highest filled and the lowest empty state are means over any states that are degenerate with them. Those within 0.3 eV can differ, since a flatter band nearby can outweigh that state.", "The empty d shell of Sr is projected on for the shares, and not for the counts.", "The d shell of Sr is wide enough to take in part of the neighbours' states, so its weight in the filled states can be too high.", "The remaining notes are on the crystal's structure and ground state.", "The gap in r²SCAN is typically 20 to 30% too narrow, by our tests."], "caution": "Some of these results are doubtful; see the notes after them.", "values": {"filled_shells": {"H 1s": {"electrons_per_atom": 0.3, "centre_eV": -5.95, "lower_mark_eV": -7.2, "upper_mark_eV": -3.5}, "B 2p": {"electrons_per_atom": 1.1, "centre_eV": -5.09, "lower_mark_eV": -7.4, "upper_mark_eV": -2.3}, "O 2p": {"electrons_per_atom": 5.0, "centre_eV": -2.8, "lower_mark_eV": -7.0, "upper_mark_eV": -0.5}}, "shares_within_0.3_eV_of_the_valence_band_top_percent": {"O 2p": 96, "Sr 4d": 1, "B 2p": 1, "the rest": 2}, "shares_within_0.3_eV_of_the_conduction_band_bottom_percent": {"H 1s": 16, "Sr 4d": 7, "O 2p": 6, "B 2p": 3, "the rest": 69}, "shares_of_the_highest_filled_state_percent": {"O 2p": 97, "Sr 4d": 1, "B 2p": 1, "the rest": 1}, "shares_of_the_lowest_empty_state_percent": {"H 1s": 15, "Sr 4d": 7, "O 2p": 4, "B 2p": 2, "the rest": 73}}, "structure": {"cell": {"a": 6.495, "b": 6.512, "c": 11.329, "alpha": 88.33, "beta": 86.12, "gamma": 61.37}, "sites": [["Sr", "1a", 0, 0, 0], ["Sr", "1a", 0.0033, 0.813, 0.4759], ["Sr", "1a", 0.4132, 0.9532, 0.6879], ["Sr", "1a", 0.4126, 0.4544, 0.1946], ["H", "1a", 0.925, 0.6468, 0.7259], ["H", "1a", 0.9633, 0.2597, 0.2273], ["H", "1a", 0.8685, 0.2076, 0.7617], ["H", "1a", 0.8976, 0.7481, 0.2353], ["H", "1a", 0.9232, 0.9395, 0.7349], ["H", "1a", 0.9198, 1.0316, 0.233], ["B", "1a", 0.3119, 0.3432, 0.9563], ["B", "1a", 0.353, 0.1617, 0.4163], ["B", "1a", 0.4028, 0.4138, 0.7477], ["B", "1a", 0.4158, 0.9181, 0.2393], ["B", "1a", 0.4949, 0.6029, 0.9089], ["B", "1a", 0.493, 0.4109, 0.5218], ["B", "1a", 0.5301, 0.9153, 0.0144], ["B", "1a", 0.5754, 0.7247, 0.4329], ["B", "1a", 0.8715, 0.5236, 0.9949], ["B", "1a", 0.9055, 0.3313, 0.4746], ["O", "1a", 0.0163, 0.7919, 0.2487], ["O", "1a", 0.0963, 0.3571, 0.0148], ["O", "1a", 0.1381, 0.1691, 0.4789], ["O", "1a", 0.3097, 0.3139, 0.8276], ["O", "1a", 0.3185, 0.5623, 0.9772], ["O", "1a", 0.3363, 0.1367, 0.2852], ["O", "1a", 0.3727, 0.372, 0.4266], ["O", "1a", 0.3987, 0.3584, 0.6333], ["O", "1a", 0.4004, 0.881, 0.1228], ["O", "1a", 0.4413, 0.8475, 0.9156], ["O", "1a", 0.441, 0.6571, 0.5192], ["O", "1a", 0.497, 0.5499, 0.7811], ["O", "1a", 0.5033, 0.7252, 0.3109], ["O", "1a", 0.5109, 0.1457, 0.0079], ["O", "1a", 0.5511, 0.9525, 0.4603], ["O", "1a", 0.7306, 0.4449, 0.9512], ["O", "1a", 0.7499, 0.2541, 0.5118], ["O", "1a", 0.7867, 0.7529, 0.0234], ["O", "1a", 0.8305, 0.5535, 0.4344], ["O", "1a", 0.8507, 0.2111, 0.2076], ["O", "1a", 0.8512, 0.7934, 0.6846], ["O", "1a", 0.9887, 0.0471, 0.7706]], "relaxed_in": "r²SCAN", "starting_structure": "a measured one from the Crystallography Open Database"}, "ground_state": {"method": "r²SCAN", "program": "our DFT code", "energy_above_hull_meV_per_atom": 0, "magnetic_order": "none"}, "notes_on_the_results": {"notes": ["The rest of the states lies in shells that aren't named, such as most elements' outer s, or in no orbital, as between the atoms. At the conduction-band bottom it is so large that the named shells are a poor description. Most metals' empty p shells aren't projected on, so their neighbours' counts and shares take in part of that weight."]}, "run_times": {"this_property": ["Our DFT code, r²SCAN single point with density of states, 2 runs (42 atoms, 75 k-points, 500-point k-mesh for the density of states): 3.6 to 4.7 min each on 16 vCPUs (AMD EPYC).", "Of these, the runs added for the analysis of the shells (methods run: r²SCAN) used 75 vCPU-minutes.", "Of these, the runs added for the analysis of the band edges (methods run: r²SCAN) used 58 vCPU-minutes.", "A calculation may also rest on runs that weren't added for it."]}}